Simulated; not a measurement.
{"formula": "BaSr7MnFe7O24", "space_group": "R3m", "property": "band gap", "method": {"name": "HSE06, without phonons or spin–orbit coupling", "program": "dft", "known_error": "In our tests HSE06 and r²SCAN disagreed on which magnets are half-metals, as on Co₂MnSi and Co₂FeSi, and we have no test of one spin's gap against measurement."}, "notes": ["HSE06 exaggerates a metal's splitting of the spins, and can make a half-metal of one that really has no such gap, or no moments.", "The calculation keeps the crystal's symmetry, so it could miss a gap that needs orbitals or charges to order, or atoms to pair.", "The remaining notes are on the crystal's structure and ground state.", "r²SCAN+U can choose the wrong magnetic order, or give one to a crystal that really has none."], "caution": "The crystal's structure or ground state is in some doubt; see the notes after the results.", "values": {"band_gap_eV": 0.0, "gap_of_one_spin_eV": 1.76, "sizes_of_the_largest_moments_within_atomic_spheres_μB": {"Fe": 3.63, "Mn": 2.88}}, "structure": {"cell": {"a": 10.92, "c": 13.374}, "sites": [["Ba", "3a", 0, 0, 0.0001], ["Sr", "3a", 0, 0, 0.4991], ["Sr", "9b", 0.1663, 0.8337, 0.3329], ["Sr", "9b", 0.167, 0.833, 0.8333], ["Mn", "3a", 0, 0, 0.2508], ["Fe", "3a", 0, 0, 0.7486], ["Fe", "9b", 0.1658, 0.8342, 0.5827], ["Fe", "9b", 0.1674, 0.8326, 0.0835], ["O", "9b", 0.0843, 0.9157, 0.1695], ["O", "9b", 0.0829, 0.9171, 0.6657], ["O", "9b", 0.2487, 0.7513, 0.4972], ["O", "9b", 0.2507, 0.7493, 1.0001], ["O", "18c", 0.0016, 0.2497, 0.5005], ["O", "18c", 0.0803, 0.4119, 0.6657]], "relaxed_in": "r²SCAN+U (U = 1.7 eV on Mn and 2.5 eV on Fe)", "starting_structure": "a calculated one from the Materials Project"}, "ground_state": {"method": "r²SCAN+U", "program": "dft", "energy_above_hull_meV_per_atom": 16, "band_gap_eV": 0.0, "magnetic_order": "ferromagnetic"}, "notes_on_the_results": {"notes": ["It is a half-metal in HSE06: the minority spin has a gap of 1.76 eV, with the Fermi level about 0.5 eV above the gap's lower edge.", "In r²SCAN+U it isn't a half-metal.", "The remaining notes are on the crystal's structure and ground state.", "The crystal comes out as a metal with its U, which suits insulators: a U favours moments, and an order of charges or orbitals that would open a gap can be missed."]}, "run_times": {"this_property": ["HSE06 single point with band energies, 2 runs (40 atoms, 32 k-points, bands at 4 k-points, spin-polarised): 3.4 to 3.6 min each on 32 vCPUs (AMD EPYC).", "PBEsol+U single point, 6 runs (40 atoms, 2×2×2 k-mesh, spin-polarised): 19 to 44 s each on 4 vCPUs (AMD EPYC), summing to 3.5 min.", "PBEsol+U search for the lowest filling of the orbitals (40 atoms, 2×2×2 k-mesh, spin-polarised, light settings): 2.7 min on 16 vCPUs (AMD EPYC).", "Together these used 4.7 vCPU-hours."]}}